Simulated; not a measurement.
{"formula": "Rb3Pb4F12", "space_group": "Im-3", "property": "Bader charges", "method": {"name": "r²SCAN, with Bader's analysis of the density", "program": "our DFT code", "known_error": "In our tests on over 100 crystals, our DFT code's and VASP's mean charges of an element differed by 0.01 e in the median, and by about 0.3 e at most, in perchlorates, where our DFT code's match a calculation with all the electrons."}, "notes": ["A Bader charge is not an oxidation state: in a salt it's usually smaller, and in an alloy it also counts how the atoms share the space.", "Our own script averages the atoms' charges, and gives any maximum of the density on a bond between two like atoms of a non-metal or metalloid to those atoms.", "Electrons between the atoms, as in an electride, count as an atom's unless the density has a maximum there.", "The values leave out spin–orbit coupling."], "caution": "The crystal's structure or ground state is in some doubt; see the notes after the results.", "values": {"mean_charges_e": {"Rb": 0.91, "Pb": 1.69, "F": -0.79}, "mean_basin_volumes_Å3": {"Rb": 27.0, "Pb": 20.8, "F": 17.6}}, "structure": {"cell": {"a": 9.345}, "sites": [["Rb", "6b", 0, 0.5, 0.5], ["Pb", "8c", 0.25, 0.25, 0.25], ["F", "24g", 0, 0.2315, 0.294]], "relaxed_in": "r²SCAN", "starting_structure": "a calculated one from the Alexandria database"}, "ground_state": {"method": "r²SCAN", "program": "our DFT code", "energy_above_hull_meV_per_atom": 61, "magnetic_order": "none"}, "notes_on_the_results": {"notes": ["The basins leave out 8% of the cell, where the density is under 0.001 electrons per bohr³.", "The remaining notes are on the crystal's structure and ground state.", "In our runs, under 1% of the halogen-rich crystals that began from a measured structure were metals without moments. So the real crystal may distort, split its valences or take moments, and have a gap, though HSE06 seldom opened one in such a metal's own structure."]}, "run_times": {"this_property": ["Our DFT code, r²SCAN single point with Bader charges (19 atoms, 6×6×6 k-mesh): 38 s on 4 vCPUs (Intel Xeon)."]}}